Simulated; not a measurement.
{"formula": "La3Ga", "space_group": "P2_1/m", "property": "plasma frequency and Fermi velocity", "method": {"name": "r²SCAN", "program": "The DFT code and BoltzTraP2 26.3.1", "known_error": "In our tests on 28 metals, its plasma frequencies missed the measured ones by 13% in the median and were mostly too high, most of all in the magnets Fe and FeSn, at 1.7 and 2.6 times the measured."}, "notes": ["BoltzTraP2 interpolated the bands from 4763 irreducible k-points. The sums over the Fermi surface are at 300 K, without spin–orbit coupling. The plasma frequency is Drude's, unscreened. All electrons are taken to have one mean free path λ, which isn't calculated. Correlations that make electrons heavier are left out."], "values": {"plasma_frequency_eV": 3.09, "rms_fermi_velocity_1e5_m_per_s": 3.51, "resistivity_times_mean_free_path_1e-16_ohm_m2": 19.6, "lowest_plasma_frequency_eV": 2.53, "highest_plasma_frequency_eV": 3.42, "resistivity_times_mean_free_path_along_best_axis_1e-16_ohm_m2": 16.1, "resistivity_times_mean_free_path_along_worst_axis_1e-16_ohm_m2": 28.9}, "structure": {"cell": {"a": 6.805, "b": 5.056, "c": 7.179, "beta": 95.76}, "sites": [["La", "2e", 0.099, 0.25, 0.2922], ["La", "2e", 0.6186, 0.25, 0.4157], ["La", "2e", 0.6971, 0.25, 0.9558], ["Ga", "2e", 0.1852, 0.25, 0.78]], "relaxed_in": "r²SCAN", "starting_structure": "a calculated one from the Alexandria database"}, "ground_state": {"method": "r²SCAN", "program": "dft", "energy_above_hull_meV_per_atom": 55, "magnetic_order": "none"}, "notes_on_the_results": {"notes": ["The plasma frequency is 3.42 eV at 17° from the normal to the bc plane, 3.24 along b and 2.53 at 17° from c, with a root mean square of 3.09. On their own k-mesh, these sums have 0.91 states per eV and atom at the Fermi level.", "The resistivity times λ is 16.1 × 10⁻¹⁶ Ω m² at 22° from the normal to the bc plane, 17.7 along b and 28.9 at 19° from [10−1], with a harmonic mean of 19.6.", "The remaining notes are on the crystal's structure and ground state.", "The crystal lies 55 meV per atom above another structure of this formula, one from our own calculations in space group P2_1/c."]}, "run_times": {"this_property": ["r²SCAN single point with band energies, 10 runs (8 atoms, 200 k-points): from 12 s (bands at 320 k-points) to 1.7 min (bands at 2,381 k-points) on 16 vCPUs, summing to 6.9 min.", "BoltzTraP2, band interpolation and Boltzmann transport, 4 runs (8 atoms, 8 bands): from 3 s (91 irreducible k-points) to 12 s (1,720 irreducible k-points) on 4 vCPUs (AMD EPYC), summing to 22 s.", "BoltzTraP2, band interpolation and Boltzmann transport (8 atoms, 8 bands, 4,763 irreducible k-points): 51 s on 32 vCPUs (Intel Xeon).", "Together these used 2.3 vCPU-hours."]}}